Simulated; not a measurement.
{"what": "The passage of one Pb atom through graphene with a six-atom hole (one ring) whose 6 rim atoms each carry one H.", "series": ["Metals through graphene with a six-atom hole (one ring) whose 6 rim atoms each carry one H (the metal changes)", "Pb through openings in graphene (the opening changes)", "Pb through sheets with a six-atom hole (one ring) whose 6 rim atoms each carry one H (the sheet changes)"], "method": "Plane-wave PAW DFT in our DFT code, with a smooth cutoff about 510 eV, Gaussian smearing of 0.05 eV, a dipole correction and a search for lower electronic states at each minimum and top. Structures, and every value that names no other method, are from r²SCAN+rVV10 on a shifted 2×2 k-mesh, at its own lattice constant. The values of HSE06+rVV10, rev-vdW-DF2, RPBE are single points at those structures, and not their own minima or saddles. HSE06's rVV10 has our DFT code's own fitted damping. RPBE has no dispersion. Each value under energies includes the change that r²SCAN+rVV10 gave on a shifted 4×4 k-mesh. The periodic cell is neutral, with one guest, and the sheet free-standing, with no substrate, metal film or field. Energies are static, with no zero-point or thermal terms, and with collinear spin and no spin–orbit coupling.", "search": "The learned potential PET-MAD-S 1.6 proposed the structures: it dropped the atom on up to ten spots of each face (or of one, where they're alike) and put it at 16 random places in the sheet, all within 3.4 Å of the defect's middle, and relaxed 12 ways through, of which 1 had its minima relaxed in DFT. The minima and tops given here were then relaxed in r²SCAN+rVV10, with every atom free and the cell fixed, the tops by a climbing elastic band. The atom was also dropped into the widest channel in r²SCAN+rVV10 itself. The path is the lowest over all those hops, which may be joined through copies by symmetry. Hops that looked far lower than the highest weren't climbed. No path was tried on which the atom stays behind in place of one of the sheet's, so a lower route may exist.", "lab_check": "The barriers are unchecked, as we found no measured one for a metal's passage through a known opening. Against related measurements, mostly on supported sheets or bulk crystals, r²SCAN+rVV10 missed two of our marks. Taking a top under the free atom's energy plus 0.3 eV as passable, it gave 4 of 5 reported outcomes (3 of them inferred with DFT's help), but not the only one that was blocked, Au at bilayer silica. For K on graphene it gave a binding 46% (0.46 eV) stronger, and a height just over 7% lower, than those on graphite, against marks of 25% and 7%. It met our marks on 6 bond lengths in graphene's holes (1.2% off on average; 4 are EXAFS fits of N-doped carbon powders) and on adatoms' sites and magnetism (5 of 6 right, but not Co's site).", "known_errors": "The search can miss a lower path or minimum. A second one, with other random starts and twice the effort, moved 5 of 58 random cases' barriers by over 0.1 eV: one down by 0.4 eV (53%), and four up by 8 to 14%. Another learned potential led DFT to a barrier over 0.1 eV lower in 2 of 27 (by 4 to 5%), and to such a deeper minimum in 1 of 28 (by 7% of its binding). Cells about twice as large moved 10 barriers by 0.05 eV on average (1.5% of their mean, but 45% of the smallest), and their binding energies by up to 7%, though the cases that depend most on the k-mesh weren't among them. In 4 cases VASP, on the same structures, differed by up to 0.02 eV in the barrier (at most 8%) and up to 0.13 eV in the binding energy (29% of that one).", "definitions": "A minimum counts if the guest has pulled none of the sheet's atoms from its place and lies within 4.2 Å of the defect's axis, or else only where no other was found. A landing is the lowest such one that an atom dropped from that side relaxed into, which can lie within the sheet, or at which the proposed paths stopped at over 0.5 Å from the middle on that side, if the way from there has the same top. A barrier is the path's top over that landing, so it leaves out the energy to get away again afterwards. The binding energy is the free atom's and the empty sheet's, less that of the deepest minimum that counts, which needn't lie on the path. A height is over the sheet's middle plane, as that lies about the atom. The solid metal is fcc Pb.", "empty_sheet": {"cell": "C66H6", "unstrained_lattice_constant_A": 2.455, "faces_are_alike": true, "widest_straight_channel_radius_to_the_nuclei_A": 1.82, "buckling_A": 0.02, "cell_moment_muB": {"r²SCAN+rVV10": 0.0, "HSE06+rVV10": 0.0, "rev-vdW-DF2": 0.0, "RPBE": 0.0}, "work_function_of_the_upper_face_eV": 4.26, "about": "This is the lowest form that was found from starts near the plain cut. One whose atoms have hopped to other sites could be lower.", "largest_move_as_the_opening_relaxed_A": 0.13}, "free_atom_moment_muB": {"r²SCAN+rVV10": 2.0, "HSE06+rVV10": 2.0, "rev-vdW-DF2": 2.0, "RPBE": 2.0}, "energies": {"barrier_from_above_eV": {"r²SCAN+rVV10": 1.92, "HSE06+rVV10": 2.09, "rev-vdW-DF2": 1.88, "RPBE": 1.97}, "binding_energy_eV": {"r²SCAN+rVV10": 1.03, "HSE06+rVV10": 1.09, "rev-vdW-DF2": 1.2, "RPBE": 0.53}, "top_over_the_free_atom_eV": {"r²SCAN+rVV10": 0.89, "HSE06+rVV10": 1.0, "rev-vdW-DF2": 0.68, "RPBE": 1.43}, "deepest_minimum_over_the_solid_metal_eV": {"r²SCAN+rVV10": 2.07}, "top_over_the_solid_metal_eV": {"r²SCAN+rVV10": 4.0}, "deepest_minimum_over_an_adatom_on_the_perfect_sheet_eV": {"r²SCAN+rVV10": -0.56, "HSE06+rVV10": -0.64, "rev-vdW-DF2": -0.73, "RPBE": -0.56}, "top_over_an_adatom_on_the_perfect_sheet_eV": {"r²SCAN+rVV10": 1.37, "HSE06+rVV10": 1.46, "rev-vdW-DF2": 1.15, "RPBE": 1.41}}, "agreement": {"barrier_from_above": "The 4 functionals span 0.21 eV (11% of r²SCAN+rVV10's value), and agree on the sign.", "binding_energy": "The 4 functionals span 0.67 eV (65% of r²SCAN+rVV10's value), and agree on the sign.", "top_over_the_free_atom": "The 4 functionals span 0.75 eV (84% of r²SCAN+rVV10's value), and agree on the sign."}, "rates": {"about": "log₁₀ of the passages a second of an atom at the upper landing, by Arrhenius's law with an assumed, and not calculated, attempt frequency of 10¹³ per second. It leaves out getting away on the far side, and the atom's leaving by easier ways.", "at_100_C": {"r²SCAN+rVV10": -12.9, "HSE06+rVV10": -15.2, "rev-vdW-DF2": -12.4, "RPBE": -13.6, "spread_in_decades": 2.8}, "at_400_C": {"r²SCAN+rVV10": -1.4, "HSE06+rVV10": -2.6, "rev-vdW-DF2": -1.1, "RPBE": -1.7, "spread_in_decades": 1.6}}, "landing_from_above": {"height_A": 2.03, "nearest_neighbours_A": {"C": [2.53, 2.53, 2.56, 2.56]}, "guest_hirshfeld_moment_muB": 0.0, "guest_bader_charge_e": 0.61, "largest_move_of_a_sheet_atom_A": 0.81, "cell_moment_muB": {"r²SCAN+rVV10": 0.0, "HSE06+rVV10": 0.0, "rev-vdW-DF2": 0.0, "RPBE": 0.0}, "work_function_of_the_upper_face_eV": 3.84}, "top_of_the_path": {"height_A": -0.01, "nearest_neighbours_A": {"H": [2.17, 2.18], "C": [2.4, 2.42]}, "guest_hirshfeld_moment_muB": 0.0, "guest_bader_charge_e": 0.63, "largest_move_of_a_sheet_atom_A": 1.39, "cell_moment_muB": {"r²SCAN+rVV10": 0.0, "HSE06+rVV10": 0.0, "rev-vdW-DF2": 0.0, "RPBE": 0.0}, "work_function_of_the_upper_face_eV": 4.13, "energy_of_bending_the_sheet_alone_eV": 2.36}, "path": {"about": "From above to below, in r²SCAN+rVV10, without the finer mesh. Energies count from the landing from above, and the images' include the smearing's entropy.", "steps": [{"minimum_eV": 0.0, "height_A": 2.03, "nearest_neighbours_A": {"C": [2.53, 2.53, 2.56, 2.56]}}, {"hop": "climbed", "top_eV": 1.92, "images_height_A": [2.03, 1.88, 1.22, 1.18, -0.01, -1.23, -1.23, -2.07, -2.03], "images_eV": [0.0, 0.47, 1.63, 1.62, 1.92, 1.58, 1.63, 0.01, -0.03], "images_cell_moment_muB": [0, 0, 0, 0, 0, 0, 0, 0, 0]}, {"minimum_eV": 0.0, "height_A": -2.03, "nearest_neighbours_A": {"C": [2.53, 2.53, 2.56, 2.56]}}], "crosses_this_far_from_the_axis_A": 0.6}, "structures": {"about": "Cartesian positions in Å, from r²SCAN+rVV10, of the guest and of 24 of the sheet's atoms about its way.", "cell": [[14.728, 0.0, 0.0], [-7.364, 12.755, 0.0], [0.0, 0.0, 14.0]], "empty": ["C -1.22 3.55 0.00", "C 0.00 2.89 -0.01", "C 2.47 -2.83 0.00", "C 2.51 -1.45 0.00", "C 2.51 1.45 -0.01", "C 3.69 0.72 0.00", "C 1.22 3.55 -0.01", "C 2.47 2.83 -0.01", "C 3.69 -0.72 0.00", "C -3.69 0.72 0.00", "C -2.47 -2.83 0.01", "C -1.22 -3.55 0.01", "C -3.69 -0.72 0.00", "C -2.51 -1.45 0.01", "C -2.50 1.45 0.00", "C -2.47 2.83 0.00", "C 0.00 -2.89 0.01", "C 1.22 -3.55 0.00", "H -1.57 -0.91 0.01", "H -1.57 0.91 0.00", "H 0.00 1.82 -0.01", "H 1.57 0.91 -0.01", "H 1.57 -0.91 0.00", "H 0.00 -1.82 0.01"], "landing_from_above": ["Pb -2.36 0.00 1.85", "C -1.22 3.56 -0.04", "C 0.00 2.89 0.01", "C 2.47 -2.83 0.11", "C 2.50 -1.45 0.16", "C 2.50 1.45 0.16", "C 3.69 0.72 0.15", "C 1.21 3.55 0.06", "C 2.47 2.83 0.11", "C 3.69 -0.72 0.15", "C -3.70 0.71 -0.21", "C -2.45 -2.84 -0.10", "C -1.22 -3.56 -0.04", "C -3.70 -0.71 -0.21", "C -2.45 -1.42 -0.25", "C -2.45 1.42 -0.25", "C -2.45 2.84 -0.10", "C 0.00 -2.89 0.01", "C 1.21 -3.55 0.06", "H -1.63 -0.97 -0.79", "H -1.63 0.97 -0.80", "H -0.02 1.81 0.01", "H 1.57 0.91 0.21", "H 1.57 -0.91 0.21", "H -0.02 -1.81 0.01"], "top_of_the_path": ["Pb -0.57 -0.01 -0.01", "C -1.23 3.58 -0.52", "C 0.01 2.95 -0.73", "C 2.49 -2.84 0.40", "C 2.54 -1.44 0.37", "C 2.53 1.44 -0.35", "C 3.70 0.72 -0.10", "C 1.24 3.57 -0.51", "C 2.49 2.84 -0.40", "C 3.70 -0.72 0.11", "C -3.70 0.70 -0.11", "C -2.46 -2.85 0.40", "C -1.23 -3.58 0.51", "C -3.70 -0.70 0.11", "C -2.48 -1.41 0.40", "C -2.49 1.41 -0.41", "C -2.46 2.85 -0.40", "C 0.01 -2.95 0.73", "C 1.24 -3.57 0.51", "H -2.01 -0.97 1.32", "H -2.00 0.97 -1.32", "H 0.03 1.96 -1.18", "H 1.63 0.89 -0.52", "H 1.64 -0.88 0.55", "H 0.03 -1.96 1.19"]}, "run_times": ["relaxation with r²SCAN+rVV10 in our DFT code (2 atoms): 4 s on 8 vCPUs (AMD EPYC).", "starting structures, relaxed by the learned potential PET-MAD-S 1.6 (72 atoms): 65 s on 4 vCPUs (AMD EPYC).", "r²SCAN+rVV10 relaxations in our DFT code, with searches for lower electronic states, 7 runs (72 to 73 atoms): 57 to 488 s each on 16 vCPUs (AMD EPYC, Intel Xeon).", "a search for resting places and paths, by the learned potential PET-MAD-S 1.6 (73 atoms): 925 s on 8 vCPUs (AMD EPYC).", "r²SCAN+rVV10 climbing elastic band in our DFT code, with a search for lower electronic states at its top (73 atoms): 427 s on 16 vCPUs (AMD EPYC).", "single points in our DFT code, with searches for lower electronic states, by r²SCAN+rVV10, rev-vdW-DF2, RPBE, 4 runs (1 to 73 atoms): 174 to 591 s each on 16 vCPUs (AMD EPYC, Intel Xeon).", "HSE06+rVV10 single point in our DFT code, started from r²SCAN+rVV10's, with searches for lower electronic states, 4 runs (1 to 73 atoms): 26 to 31 s each on one H200.", "single points in our DFT code, with searches for lower electronic states, by r²SCAN+rVV10 (72 atoms): 333 s on 16 vCPUs (Intel Xeon).", "r²SCAN+rVV10 relaxation of the solid metal in our DFT code (1 atoms): 18 s on 8 vCPUs (AMD EPYC)."]}